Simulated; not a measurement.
{"formula": "Cu2ZnSiS4", "space_group": "I-42m", "property": "Raman spectrum", "method": {"name": "harmonic modes at Γ, from force constants, Born charges and Raman tensors by perturbation theory in r²SCAN, with Placzek's formula for a powder's areas at 532 nm and 300 K, off resonance", "program": "The DFT code, with our own scripts for the modes, their symmetries and their areas", "known_error": "In our tests on 40 insulators, half of 110 measured Raman lines were met within 1.4%, and nine in ten within 7%; the line of largest area was the one that is measured strongest in 8 of 10 crystals (whose spectra we took from memory), and no efficiency was set against a measured one."}, "notes": ["Strongest means of largest area. Widths aren't calculated, and a narrow line may stand taller.", "Only a few kinds of bond are examined in naming a mode's motion, so it may also stretch others.", "The remaining notes are on the crystal's structure and ground state.", "r²SCAN puts Cu's and Ag's filled d levels too high, so such a compound's gap is typically 0.6 to 1.1 eV too narrow, and can close."], "caution": "Some of these results are doubtful; see the notes after them.", "structure": {"cell": {"a": 5.225, "c": 10.486}, "sites": [["Cu", "4d", 0, 0.5, 0.25], ["Zn", "2a", 0, 0, 0], ["Si", "2b", 0, 0, 0.5], ["S", "8i", 0.2333, 0.2333, 0.3772]], "relaxed_in": "r²SCAN", "starting_structure": "a calculated one from the Alexandria database"}, "values": {"lines_allowed_by_symmetry": 14, "strongest_line_cm-1": 282, "strongest_line_percent_of_area": 40, "strongest_line_efficiency_1e-9_per_cm_per_sr": 1700, "total_efficiency_1e-9_per_cm_per_sr": 4300, "lines": [{"frequency_cm-1": 85, "symmetry": "E", "area_percent_of_strongest": 1, "kinetic_energy_and_motion": "Cu 41%, Zn 41%, S 17%"}, {"frequency_cm-1": 94, "symmetry": "B1", "area_percent_of_strongest": 3, "kinetic_energy_and_motion": "Cu 90%"}, {"frequency_cm-1": 118, "symmetry": "E", "area_percent_of_strongest": "<1", "kinetic_energy_and_motion": "Cu 86%"}, {"frequency_cm-1": 123, "symmetry": "B2", "area_percent_of_strongest": "<1", "kinetic_energy_and_motion": "Zn 68%"}, {"frequency_cm-1": 188, "symmetry": "B2", "area_percent_of_strongest": 4, "kinetic_energy_and_motion": "Cu 50%, S 34%, Si 15%; stretches Cu–S"}, {"frequency_cm-1": 202, "symmetry": "E", "area_percent_of_strongest": 1, "kinetic_energy_and_motion": "S 37%, Zn 28%, Cu 20%"}, {"frequency_cm-1": 282, "symmetry": "E", "area_percent_of_strongest": 100, "kinetic_energy_and_motion": "S 78%; stretches Cu–S"}, {"frequency_cm-1": 294, "symmetry": "E", "area_percent_of_strongest": 18, "kinetic_energy_and_motion": "S 84%"}, {"frequency_cm-1": 314, "symmetry": "A1", "area_percent_of_strongest": 15, "kinetic_energy_and_motion": "S 100%"}, {"frequency_cm-1": 326, "symmetry": "B2", "area_percent_of_strongest": "<1", "kinetic_energy_and_motion": "S 82%"}, {"frequency_cm-1": 331, "symmetry": "B1", "area_percent_of_strongest": 9, "kinetic_energy_and_motion": "S 90%; stretches Cu–S"}, {"frequency_cm-1": 379, "symmetry": "A1", "area_percent_of_strongest": 96, "kinetic_energy_and_motion": "S 100%"}, {"frequency_cm-1": 476, "symmetry": "E", "area_percent_of_strongest": "<1", "kinetic_energy_and_motion": "Si 61%, S 39%; stretches Si–S"}, {"frequency_cm-1": 501, "symmetry": "B2", "area_percent_of_strongest": "<1", "kinetic_energy_and_motion": "Si 63%, S 37%; stretches Si–S"}], "optical_modes_by_where_symmetry_allows_them": {"Raman": "2A1 + 2B1", "Raman and infrared": "4B2 + 6E", "neither Raman nor infrared": "A2"}, "mean_electronic_permittivity": 6.76}, "ground_state": {"method": "r²SCAN", "program": "dft", "energy_above_hull_meV_per_atom": 0, "magnetic_order": "none"}, "notes_on_the_results": {"notes": ["The line at 379 cm⁻¹ is 96% as strong as the strongest, so a small error could make them change places.", "With a least direct gap of only 1.65 eV in r²SCAN, the Raman strengths are rough, and in our test a gap of 1.2 eV gave ZnO the wrong strongest line. They grow fast as a gap narrows, so any error in the gap shows in them, and a laser of 2.33 eV that is near the real gap, or above it, gives other strengths, by resonance.", "Polar modes are given at their transverse frequencies, with only the Raman area that is scattered within about 15 cm⁻¹ of those. Their longitudinal and oblique waves scatter at other frequencies, up to 528 cm⁻¹, and are left out of the lines, the total and the shares.", "A separate calculation of its harmonic spectrum, by frozen waves, found no imaginary mode at its own wavevectors."]}, "run_times": {"this_property": ["r²SCAN DFPT Γ-point phonons, permittivity and Born charges with their ground state (8 atoms, 5×5×5 k-mesh, further k-points of its own for the field's response): 24 s on 16 vCPUs (AMD EPYC).", "r²SCAN DFPT Raman tensors and χ⁽²⁾ with their ground state (8 atoms, 5×5×5 k-mesh, 8×8×8 k-mesh for the density and further k-points of its own for the field's response): 91 s on 16 vCPUs (AMD EPYC).", "Together these used 31 vCPU-minutes."]}}